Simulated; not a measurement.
{"formula": "Cu2MgSiS4", "space_group": "I-42m", "property": "Seebeck coefficient against doping and temperature", "of": {"carriers": "electrons"}, "method": {"name": "Boltzmann equation at a constant relaxation time, on HSE06's bands with spin–orbit coupling, as our own script fitted them to its levels and r²SCAN's", "program": "The DFT code and BoltzTraP2 26.3.1", "known_error": "In our only tests with gaps over 1 eV in r²SCAN, on three oxides and TiCoSb, whose gaps reach 2.2 eV, it fell short of all 14 measured coefficients, typically by a third."}, "notes": ["BoltzTraP2 interpolated the bands from 144 k-points that symmetry leaves distinct, and misses further points near the edges by about 2 meV.", "Each mass is that of one parabolic band with as many electrons and the same conductivity or Seebeck coefficient.", "The values without an axis are for grains of all orientations side by side.", "While one sign of carrier conducts, the coefficient depends on how the relaxation time changes with energy, and not on its length. The second set of values has scattering in proportion to the density of states, which in doped crystals missed measurements by more, nearly always falling short, and sometimes had the wrong sign.", "Doping only moves the Fermi level in the static crystal's bands, which is crude at 10²¹ per cm³. Phonon drag and polarons are left out, and whether the crystal can be so doped or so heated isn't calculated.", "The remaining notes are on the crystal's structure and ground state.", "r²SCAN puts Cu's and Ag's filled d levels too high, so such a compound's gap is typically 0.6 to 1.1 eV too narrow, and can close."], "values": {"net_doping_per_cm3": [1e+18, 1e+19, 1e+20, 1e+21], "seebeck_coefficient_microvolt_per_K": {"300 K": [-327, -147, -59, -56], "600 K": [-434, -246, -129, -99], "900 K": [-540, -349, -206, -133]}, "seebeck_coefficient_with_scattering_by_density_of_states_microvolt_per_K": {"300 K": [-274, -102, 14, 3], "600 K": [-358, -168, -16, 14], "900 K": [-421, -227, -59, 7]}, "seebeck_coefficient_by_axis_microvolt_per_K": {"a": {"300 K": [-327, -147, -59, -53], "600 K": [-434, -246, -127, -98], "900 K": [-539, -348, -204, -136]}, "c": {"300 K": [-325, -145, -60, -62], "600 K": [-434, -246, -134, -101], "900 K": [-544, -354, -212, -127]}}, "conductivity_over_relaxation_time_1e18_per_ohm_m_s": {"300 K": [0.099, 0.95, 6.9, 46], "600 K": [0.086, 0.83, 6.5, 44], "900 K": [0.07, 0.69, 5.8, 41]}, "conductivity_over_relaxation_time_by_axis_1e18_per_ohm_m_s": {"a": {"300 K": [0.11, 1.0, 7.5, 46], "600 K": [0.093, 0.9, 7.0, 44], "900 K": [0.075, 0.73, 6.2, 42]}, "c": {"300 K": [0.085, 0.82, 5.8, 46], "600 K": [0.074, 0.71, 5.5, 42], "900 K": [0.06, 0.59, 5.1, 38]}}, "fermi_level_above_the_conduction_band_bottom_eV": {"300 K": [-0.03, 0.05, 0.23, 0.48], "600 K": [-0.12, 0.0, 0.19, 0.45], "900 K": [-0.26, -0.08, 0.14, 0.42]}, "conductivity_mass_in_electron_masses": {"300 K": [0.29, 0.3, 0.41, 0.62], "600 K": [0.33, 0.34, 0.43, 0.64], "900 K": [0.4, 0.41, 0.48, 0.69]}, "seebeck_mass_in_electron_masses": {"300 K": [0.27, 0.27, 0.43, 1.9], "600 K": [0.32, 0.33, 0.53, 1.8], "900 K": [0.48, 0.5, 0.73, 1.7]}, "highest_power_factor_over_relaxation_time_1e10_W_per_m_K2_s": {"300 K": 14, "600 K": 43, "900 K": 73}, "doping_at_that_power_factor_per_cm3": {"300 K": 1e+21, "600 K": 1e+21, "900 K": 1e+21}, "seebeck_coefficient_at_that_power_factor_microvolt_per_K": {"300 K": -56, "600 K": -99, "900 K": -133}, "with_a_coefficient_of_at_least_100_microvolt_per_K": {"highest_power_factor_over_relaxation_time_1e10_W_per_m_K2_s": {"300 K": 2.1, "600 K": 42}, "doping_at_that_power_factor_per_cm3": {"300 K": 1e+19, "600 K": 9e+20}, "seebeck_coefficient_at_that_power_factor_microvolt_per_K": {"300 K": -134, "600 K": -101}}, "gap_of_these_bands_eV": 2.96}, "structure": {"cell": {"a": 5.391, "c": 10.228}, "sites": [["Cu", "4d", 0, 0.5, 0.25], ["Mg", "2a", 0, 0, 0], ["Si", "2b", 0, 0, 0.5], ["S", "8i", 0.2249, 0.2249, 0.3742]], "relaxed_in": "r²SCAN", "starting_structure": "a calculated one from the Open Quantum Materials Database"}, "ground_state": {"method": "r²SCAN", "program": "dft", "energy_above_hull_meV_per_atom": 3, "magnetic_order": "none"}, "notes_on_the_results": {"notes": ["The bands are r²SCAN's, corrected by a fit to HSE06's own levels at 54 k-points. Near the edges the fit misses a point that is left out of it by about 2 meV, on average.", "The bands have a gap of 2.96 eV, against a gap of 2.10 eV in r²SCAN with spin–orbit coupling.", "Within 0.3 eV of their bottom, the conduction bands have minima at Γ (one valley) and at Γ (one valley, 0.21 eV higher).", "The highest power factor is sought among the dopings of 10¹⁷ to 10²¹ per cm³ that give the coefficient the carriers' own sign, and leave the Fermi level within 0.5 eV of the gap. At 300, 600 and 900 K it is still rising at one of those limits. At 300 and 600 K its coefficient is under 100 μV/K in size, so the carriers' own conduction of heat would leave a poor thermoelectric."]}, "run_times": {"this_property": ["r²SCAN+SOC single point with band energies, 3 runs (8 atoms, 75 k-points): from 7 s (bands at 30 k-points) to 19 s (bands at 109 k-points) on 16 vCPUs (AMD EPYC), summing to 34 s.", "r²SCAN+SOC single point with band energies, 2 runs (8 atoms, 75 k-points): 14 s (bands at 8 k-points) and 15 s (bands at 5 k-points) on 4 vCPUs (AMD EPYC).", "Gaussian-process model of a hybrid's correction to the bands, 3 runs: 2 s each on 4 vCPUs (Intel Xeon), summing to 6 s.", "HSE06+SOC single point with band energies, 2 runs (8 atoms, 32 k-points, light settings): 66 s (bands at 20 k-points) and 94 s (bands at 26 k-points) on 16 vCPUs (AMD EPYC).", "BoltzTraP2, band interpolation and Boltzmann transport (8 atoms, 16 bands, 144 irreducible k-points): 8 s on 4 vCPUs (Intel Xeon).", "BoltzTraP2, band interpolation and search for valleys (8 atoms, 16 bands, 144 irreducible k-points): 4 s on 4 vCPUs (Intel Xeon).", "Together these used 55 vCPU-minutes."]}}